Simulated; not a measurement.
{"formula": "Hf2Ti3Fe2", "space_group": "C2/m", "property": "magnetic ground state among collinear orders", "method": {"name": "r²SCAN", "program": "dft", "known_error": "On metals of V to Ni other than oxides and halides in our tests, it told rightly whether a magnet has a net moment or is an antiferromagnet in 82 of 96, made strong magnets' net moments 14% too large on average, and gave moments to 13 of 22 that have no magnetic order. Its competing phases and elements may have used any of our builds. Put on one zero, their energies agreed within 0.13 meV per atom in nine of ten, but about one magnetic run in fifty ended in another state."}, "notes": ["The moments are spins alone, and a site's is that within a sphere whose radius is about 0.4 of its atom's shortest bond.", "A label such as Ti2 counts that element's sites, in the structure's order.", "The values with spin–orbit coupling rest on a further run, with no atom moved and the spins started along c. All the others leave it out.", "r²SCAN puts the magnetic metals Cr, Fe and Co too low in energy beside many of their compounds, so one that has been made can seem unstable, most of all where that element is among its competing phases.", "Plain r²SCAN's moments in the antiferromagnetic metals that we tested were about right where the measured ones are large, but 1 to 2 μB too high where those are about 2 μB or less. Plain r²SCAN also gives moments, small or large, to many metals that have no magnetic order."], "caution": "Some of these results are doubtful; see the notes after them.", "structure": {"cell": {"a": 10.562, "b": 3.141, "c": 7.737, "beta": 114.92}, "sites": [["Hf", "4i", 0.3504, 0, 0.1937], ["Ti", "2a", 0, 0, 0], ["Ti", "4i", 0.1207, 0, 0.4388], ["Fe", "4i", 0.3336, 0, 0.7668]], "relaxed_in": "r²SCAN", "starting_structure": "a calculated one from the Alexandria database"}, "values": {"magnetic_order": "antiferromagnetic", "kind_of_order_is_decided_in_this_method": true, "net_moment_μB_per_formula_unit": 0.0, "site_moments_μB": {"Ti2": [0.24, -0.24], "Fe": [1.16, -1.16]}, "with_spin_orbit": {"sizes_of_spin_moments_μB": {"Ti": {"from": 0.0, "to": 0.24}, "Fe": 1.15}}, "without_it_on_the_same_k_points": {"sizes_of_spin_moments_μB": {"Ti": {"from": 0.0, "to": 0.24}, "Fe": 1.16}}, "list_of_orders": [{"order": "the ground state's order (spins opposed in none of the Fe–Fe pairs at 3.16 Å, all at 3.80 Å, all at 4.08 Å and none at 4.88 Å)", "energy_meV_per_magnetic_atom": -15.1}, {"order": "spins opposed in none of the Fe–Fe pairs at 3.16 Å, none at 3.80 Å, all at 4.08 Å and all at 4.88 Å", "energy_meV_per_magnetic_atom": -13.2}, {"order": "spins opposed in none of the Fe–Fe pairs at 3.16 Å, none at 3.80 Å, none at 4.08 Å and all at 4.88 Å", "energy_meV_per_magnetic_atom": -10.1}, {"order": "spins opposed in none of the Fe–Fe pairs at 3.16 Å, all at 3.80 Å, none at 4.08 Å and none at 4.88 Å", "energy_meV_per_magnetic_atom": -9.1}, {"order": "parallel spins", "energy_meV_per_magnetic_atom": 0}, {"order": "spins opposed in all of the Fe–Fe pairs at 3.16 Å, all at 3.80 Å, half at 4.08 Å and half at 4.88 Å (0.8 μB on Fe)", "energy_meV_per_magnetic_atom": 28}]}, "ground_state": {"method": "r²SCAN", "program": "dft", "energy_above_hull_meV_per_atom": 99}, "notes_on_the_results": {"notes": ["By their coarse meshes of k-points, the list's energies can be several meV off.", "Spins are parallel out to 3.14 Å, and opposed in all of the Fe–Fe pairs at 3.83 Å and in all at 4.06 Å.", "This is the lowest state found from 19 collinear starts. The list's distances and energies, per Fe, are from rougher runs with fewer k-points, on the structure relaxed from parallel spins. With the two compared states relaxed and with the full k-points, this state lies 15.1 meV per Fe below parallel spins. The list leaves out further states, from −7.7 up."]}}